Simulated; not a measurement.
{"material": "amorphous Hf₆₃Si₂₇Ta₁₀ oxide", "nominal_atomic_percent": {"Hf": 20.66, "O": 67.21, "Si": 8.85, "Ta": 3.28}, "how_its_cells_were_made": "The learned potential PET-MAD-S 1.6 cooled 6 melts of about 100 atoms (starting temperature 4200 to 4400 K) at 93 to 97 K/ps, with its pressure corrected to DFT's, to 45% of their starting temperature, and then to 300 K in a few ps. VASP, in r²SCAN+rVV10 without spin, then relaxed each glass's atoms and volume at 0 K. Springs kept the hot anions from pairing. So fast a quench leaves more disorder than a real glass has, and the composition may really crystallise or unmix.", "cell": "Number 6 of 6. One cell's values scatter about the glass's.", "atoms_in_the_cell": {"Hf": 20, "O": 66, "Si": 8, "Ta": 4}, "structure": {"method": "A learned potential's quench, last relaxed in r²SCAN+rVV10 by our DFT code.", "cubic_cell_side_angstrom": 10.791, "positions_angstrom": {"Hf": [[9.47, 0.33, 9.36], [3.67, 8.62, 4.03], [9.29, 3.64, 5.68], [3.93, 0.1, 1.12], [1.48, 9.24, 10.27], [1.1, 9.98, 2.75], [6.83, 8.7, 10.5], [4.88, 8.04, 7.11], [5.02, 10.78, 8.9], [1.82, 4.46, 0.31], [5.48, 3.01, 6.95], [6.64, 8.65, 3.56], [2.96, 5.59, 5.95], [1.94, 9.56, 6.56], [5.84, 1.24, 3.45], [7.46, 0.46, 6.11], [6.11, 4.97, 10.77], [9.1, 1.08, 3.15], [1.92, 1.21, 8.52], [9.39, 4.24, 1.53]], "O": [[8.94, 5.75, 5.94], [2.53, 8.17, 8.57], [1.42, 5.99, 7.23], [3.95, 2.17, 8.35], [7.23, 10.61, 4.1], [8.62, 6.27, 2.0], [2.29, 3.61, 2.08], [6.81, 6.61, 4.11], [2.33, 5.7, 9.7], [0.36, 8.35, 1.21], [7.81, 10.35, 9.93], [5.42, 5.21, 1.87], [5.21, 9.79, 0.07], [9.25, 0.23, 7.27], [8.83, 2.14, 9.77], [2.05, 0.9, 2.04], [3.68, 6.22, 3.98], [2.46, 2.22, 4.32], [8.0, 9.28, 6.12], [1.86, 8.06, 3.29], [4.26, 1.93, 2.35], [0.31, 2.93, 5.66], [9.27, 3.85, 7.79], [3.96, 3.9, 6.14], [3.0, 7.94, 5.87], [7.17, 3.93, 6.23], [0.21, 2.1, 8.59], [7.44, 8.83, 1.67], [6.3, 6.8, 10.24], [0.02, 9.06, 6.09], [8.6, 8.26, 3.78], [4.89, 10.23, 2.92], [2.55, 9.45, 1.24], [2.39, 10.1, 4.48], [9.06, 4.39, 3.72], [4.26, 4.11, 10.46], [2.32, 2.58, 10.19], [4.89, 7.76, 2.5], [10.59, 4.06, 10.34], [1.36, 5.26, 4.57], [6.64, 6.86, 7.07], [2.89, 6.09, 1.6], [8.63, 1.8, 5.1], [1.0, 10.22, 8.35], [6.33, 1.08, 7.72], [7.82, 4.19, 0.4], [3.84, 10.12, 7.38], [1.77, 0.93, 6.47], [4.15, 6.27, 7.39], [5.92, 9.02, 8.55], [5.36, 8.72, 5.21], [9.83, 10.07, 2.46], [2.97, 10.77, 9.88], [0.25, 0.74, 4.15], [10.45, 7.0, 3.39], [0.41, 5.31, 1.58], [6.3, 4.34, 8.56], [9.97, 2.43, 2.06], [0.11, 10.6, 10.65], [5.81, 1.73, 5.35], [9.37, 8.72, 8.31], [4.89, 1.5, 10.57], [8.94, 7.92, 10.68], [7.35, 1.84, 2.47], [8.85, 6.16, 8.78], [0.42, 7.35, 9.44]], "Si": [[9.89, 3.18, 9.14], [4.33, 6.22, 2.43], [9.44, 9.41, 6.83], [9.6, 7.45, 9.29], [1.79, 6.71, 8.6], [1.17, 1.68, 5.13], [3.94, 2.66, 9.95], [2.69, 2.24, 2.73]], "Ta": [[1.39, 6.21, 3.03], [7.57, 5.4, 7.55], [9.38, 8.11, 1.88], [8.61, 6.29, 4.1]]}}, "density": {"method": "The volume that VASP's r²SCAN+rVV10 gave after the learned potential's quench.", "known_error": "It was 4% from the measured density (root mean square) in 45 oxide glasses and dense films.", "g_per_cm3": 7.37}, "thermal_conductivity": {"method": "Calculated by the harmonic theory of Allen and Feldman, in r²SCAN+rVV10 without spin, by our plane-wave PAW DFT code. That relaxed the cell's atoms again at its volume, to 0.003 eV/Å, and found its force constants by perturbation theory, at 500 eV and Γ. They were interpolated to 4×4×4 wavevectors, with the long-ranged forces of the Born charges. A mode's diffusivity sums its couplings to the others by the heat flux, and we gave that sum's delta function a Gaussian's standard deviation of 1.2 meV, which is four spacings of the lower half of the modes. The modes have Bose–Einstein statistics, and the structure is frozen at every temperature. Anharmonicity, the long free paths of sound waves, any electrons' heat and a film's interfaces are left out.", "known_error": "It usually reads low, and it failed its check on films. For about 55 bulk oxide glasses at room temperature, it gave a median 0.8 of the measured value, and 0.65 to 1.1 for eight in ten. About a quarter of those were measured as diffusivities, which we multiplied by our own heat capacities. For 19 oxide and nitride films the median was 0.8 too, but that range was 0.5 to 1.6, and it predicted the changes between one laboratory's films no better than assuming none. In–Zn and In–Ga–Zn oxides read 0.45 to 0.75, and no oxide of Hf or Zr could be checked. Other temperatures are nearly unchecked, and the cold values can be much lower still, as Si₃N₄'s was at 100 K.", "at_300_k_w_per_m_k": 0.662, "along_x_y_and_z_at_300_k_w_per_m_k": [0.687, 0.638, 0.661], "by_temperature_w_per_m_k": {"100 K": 0.34, "150 K": 0.459, "200 K": 0.548, "250 K": 0.613, "300 K": 0.662, "400 K": 0.725, "500 K": 0.762, "600 K": 0.785}}, "dielectric_response": {"method": "Perturbation theory in r²SCAN+rVV10 by our DFT code, on a shifted 2×2×2 mesh, with the ions' part from the harmonic modes at Γ. One soft mode can dominate that part in a cell.", "known_error": "These weren't themselves checked against measurements. In 356 oxide cells both constants were a median 2% above those of a method in VASP, whose static constant erred by about 25% against measured oxides. That one was 1.6 to 1.8 times too high for five of nine films with much La or Zr, and only 0.4 to 0.6 of the four highest measured constants, those of Nb₂O₅, SrTa₂O₆, LaLuO₃ and a bismuth borate.", "electronic_dielectric_constant": 3.74, "static_dielectric_constant": 12.5, "mean_born_charges_e": {"Hf": 4.8, "O": -2.21, "Si": 3.52, "Ta": 5.35}}, "run_times": ["r²SCAN+rVV10 relaxation, perturbation theory with a field and Allen–Feldman sums in our DFT code (98 atoms): 773 s on 16 vCPUs (AMD EPYC)."]}